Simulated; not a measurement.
{"formula": "C16H36Ag2N4O5", "space_group": "C2", "property": "band gap", "method": {"name": "HSE06, without phonons or spin–orbit coupling, but for the values that name the coupling", "program": "dft"}, "notes": ["HSE06's band edges were sought on its k-mesh, at points where the ground state's bands lie at or near their edges, and where its own levels pointed to a narrower gap. So a place that symmetry doesn't fix is usually taken from those bands, and is only rough.", "Coordinates of k are in the reciprocal axes of the conventional cell."], "values": {"band_gap_eV": 5.38, "gap_type": "indirect", "valence_top_at": "zone-boundary point k = (0.5, 0.5, −0.5)", "conduction_bottom_at": "zone-boundary point k = (1, 0, 0)", "least_direct_gap_eV": 5.56, "least_direct_gap_at": "near k = (0.1, 0.47, −0.1)", "band_gap_with_spin_orbit_eV": 5.36}, "structure": {"cell": {"a": 19.713, "b": 5.146, "c": 13.553, "beta": 128.69}, "sites": [["Ag", "4c", 0.1675, -0.0044, 0.0795], ["C", "4c", 0.0065, 0.5055, 0.272], ["C", "4c", 0.0358, 0.2846, 0.8228], ["C", "4c", 0.1046, 0.0116, 0.5427], ["C", "4c", 0.1433, 0.1462, 0.6682], ["C", "4c", 0.172, 0.9889, 0.5221], ["C", "4c", 0.2087, 0.4789, 0.2439], ["C", "4c", 0.2246, 0.0069, 0.778], ["C", "4c", 0.2479, 0.3439, 0.3687], ["O", "2a", 0, 0.7914, 0], ["O", "4c", 0.0122, 0.1321, 0.1726], ["O", "4c", 0.1179, 0.271, 0.8951], ["N", "4c", 0.1321, 0.3356, 0.1389], ["N", "4c", 0.2369, 0.6447, 0.102], ["H", "4c", -0.0092, 0.6767, 0.7735], ["H", "4c", 0.0034, 0.9075, 0.0603], ["H", "4c", 0.0321, 0.5589, 0.6986], ["H", "4c", 0.0476, 0.1185, 0.465], ["H", "4c", 0.0727, 0.4562, 0.354], ["H", "4c", 0.0817, 0.8169, 0.5426], ["H", "4c", 0.0922, 0.4603, 0.0655], ["H", "4c", 0.0966, 0.1554, 0.6863], ["H", "4c", 0.096, 0.2746, 0.1655], ["H", "4c", 0.1443, 0.8962, 0.4315], ["H", "4c", 0.1605, 0.3477, 0.6655], ["H", "4c", 0.1892, 0.6775, 0.2479], ["H", "4c", 0.1916, 0.185, 0.5175], ["H", "4c", 0.1952, 0.5243, 0.0269], ["H", "4c", 0.1983, 0.331, 0.3811], ["H", "4c", 0.2062, 0.8081, 0.7842], ["H", "4c", 0.214, 0.1913, 0.9014], ["H", "4c", 0.2352, 0.6432, 0.6359]], "relaxed_in": "r²SCAN+rVV10", "starting_structure": "a measured one from the Crystallography Open Database"}, "ground_state": {"method": "r²SCAN+rVV10", "program": "dft", "energy_above_hull_meV_per_atom": 95, "band_gap_eV": 4.17, "magnetic_order": "none"}, "notes_on_the_results": {"notes": ["The gap with spin–orbit coupling is HSE06's, less the 0.02 eV that the coupling takes from the gap in r²SCAN on this structure."], "on_the_method": {"known_error": "In our tests on crystals other than halides to which it gave 4 to 6 eV, HSE06 missed 14 measured band gaps by 0.4 eV on average, nearly always too narrow, and 28 edges of absorption by as much, either way."}}, "run_times": {"this_property": ["HSE06 single point with band energies (63 atoms, 16 k-points, bands at 6 k-points): 91 s on 16 vCPUs (AMD EPYC).", "r²SCAN single point, 2 runs (63 atoms): 15 s (24 k-points) and 23 s (81 k-points) on 16 vCPUs (AMD EPYC).", "r²SCAN single point with band energies, 3 runs (63 atoms, 24 k-points): from 16 s (bands at 15 k-points) to 48 s (bands at 65 k-points) on 16 vCPUs (AMD EPYC), summing to 88 s.", "r²SCAN+SOC single point with band energies (63 atoms, 24 k-points, with a search for the band edges over many further k-points): 2.6 min on 16 vCPUs (AMD EPYC).", "Together these used 1.7 vCPU-hours.", "Of these, the runs added for a study of the band edges with spin–orbit coupling (methods run: r²SCAN, r²SCAN+SOC) used 76 vCPU-minutes.", "A calculation may also rest on runs that weren't added for it."]}}